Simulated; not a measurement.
{"property": "how strain changes a hop's barrier", "host": "rock-salt ZrN", "formula": "ZrN", "defect": "an interstitial H", "symbol": "H_i", "method": "Plane-wave PAW DFT, in a supercell of 128 sites with 4×4×4 k-points, Methfessel–Paxton smearing of 0.2 eV and the defect's own symmetry, at 0 K and without vibrations, dispersion or spin–orbit coupling. The starts are the lowest form and the highest saddle of the lowest path for long-range travel that a search with elastic bands had found in r²SCAN, without strain and with an older build. PBEsol relaxed the atoms to 0.005 eV/Å without strain, and to 0.01 at each strain of the series. The saddle, to twice those forces, came from a minimum-mode search on 2×2×2 k-points that tested its curvature and order once but not its ends, and was mostly followed by relaxations across that mode and our own Newton steps along it. r²SCAN and RPBE each moved the atoms again, without strain. Each method has its own lattice and elastic constants, and its cutoff's middle is 510 eV in PBEsol, 570 eV in r²SCAN and 510 eV in RPBE. Each relaxed cell was searched for lower electronic states of that symmetry. A strained one starts from the unstrained structure and magnetic order, so another form may come lower under strain. Dipoles come from the stress less the perfect supercell's, averaged over the defect's own symmetry.", "known_error": "This kind missed its check against measurements. The main methods missed five measured migration volumes, all small and four of them in metals, by 93% of their mean size on average, and one in its sign. PBEsol came within 15% on average of ten activation volumes of diffusion in Cu, Ag, Au and Al, but those are mostly the vacancy's formation. Five interstitials' anisotropies at rest in bcc metals came within 4% on average, though four were measured only as one range. No compound or saddle's anisotropy was checked. The k-mesh suits the barrier and the migration volume, in which its error mostly cancels, but is coarse for each state's own relaxation volume and dipole. ", "definitions": "Strain and stress are positive in tension. The conventional cell's a lies along x and its b in the plane of x and y, and tensors are listed as xx, yy, zz, yz, xz and xy. The elastic dipole is minus the formation energy's slope in the strain, with the atoms' chemical potentials fixed. The relaxation volume is that energy's slope in the pressure, where 1 Å³ is 6.24 meV/GPa. It's the crystal's change of volume at a fixed number of sites. An atom's listed neighbours are only its nearest, and may leave out bonds that are over about a tenth longer. The barrier is the saddle's energy over the lowest form's, which needn't lie beside it, and leaves out the defect's formation. The migration dipole is the saddle's less the mean over the lowest form's orientations, and a positive migration volume means that pressure raises the barrier. Under biaxial strain the crystal is a film on the named plane with a free face, and under uniaxial stress a bar along the named direction with free sides, both by linear elasticity. Slopes are for the printed orientation under each equivalent plane or direction. The series takes at each sign the one that lowers the energy most, as if the defect could turn, and does so for the form and the saddle separately, so it gives the easiest copy of this hop, which needn't be enough for long-range travel. The barrier's slopes hold only while a strain splits the lowest form's orientations by less than kT.", "notes": [], "host_crystal": {"space_group": "Fm-3m", "a_b_c_Å": {"PBEsol": [4.552, 4.552, 4.552], "r²SCAN": [4.586, 4.586, 4.586], "RPBE": [4.619, 4.619, 4.619]}, "volume_per_atom_Å3": {"PBEsol": 11.79, "r²SCAN": 12.06, "RPBE": 12.32}, "bulk_modulus_GPa": {"PBEsol": 269, "r²SCAN": 262, "RPBE": 237}, "elastic_constants_in_PBEsol_GPa": {"C11": 582, "C12": 112, "C44": 124}}, "lowest_form": {"structure_in_PBEsol": {"point_group_within_0.04_Å": "-43m", "in_words": "One H lies between the sites, with 4 Zr at 1.95 Å and 4 N at 2.10 Å.", "nearest_atoms_Å": ["H 0.00 0.00 0.00", "Zr -1.13 1.13 -1.13", "Zr -1.13 -1.13 1.13", "Zr 1.13 -1.13 -1.13", "Zr 1.13 1.13 1.13", "N -1.21 -1.21 -1.21", "N -1.21 1.21 1.21", "N 1.21 1.21 -1.21", "N 1.21 -1.21 1.21"]}, "Bader_charges_and_volumes_in_PBEsol": "H -0.45 e and 3.4 Å³; the perfect host's N -1.87 e and 12.0 Å³; the perfect host's Zr +1.87 e and 11.6 Å³", "elastic_dipole_eV": {"PBEsol": [4.5, 4.5, 4.5, 0.0, 0.0, 0.0], "r²SCAN": [4.8, 4.8, 4.8, 0.0, 0.0, 0.0], "RPBE": [4.6, 4.6, 4.6, 0.0, 0.0, 0.0]}, "relaxation_volume_Å3": {"PBEsol": 2.7, "r²SCAN": 2.9, "RPBE": 3.1}}, "saddle": {"structure_in_PBEsol": {"point_group_within_0.04_Å": "mmm", "in_words": "One H lies between the sites, with 2 Zr at 1.71 Å and 2 N at 1.83 Å.", "nearest_atoms_Å": ["H 0.00 0.00 0.00", "Zr 0.00 1.21 -1.21", "Zr 0.00 -1.21 1.21", "N 0.00 -1.29 -1.29", "N 0.00 1.29 1.29"]}, "Bader_charges_and_volumes_in_PBEsol": "H -0.37 e and 3.5 Å³", "elastic_dipole_eV": {"PBEsol": [1.8, 10.4, 10.4, 1.0, 0.0, 0.0], "r²SCAN": [1.8, 11.4, 11.4, 2.4, 0.0, 0.0], "RPBE": [1.9, 10.8, 10.8, 1.9, 0.0, 0.0]}, "relaxation_volume_Å3": {"PBEsol": 4.5, "r²SCAN": 5.0, "RPBE": 5.3}}, "hop": {"largest_moves_between_its_ends": "H by (-2.3, 0.0, 0.0) Å", "barrier_eV": {"PBEsol": 1.33, "r²SCAN": 1.32, "RPBE": 1.22}, "migration_dipole_eV": {"PBEsol": [-2.7, 5.8, 5.8, 1.0, 0.0, 0.0], "r²SCAN": [-3.0, 6.6, 6.6, 2.4, 0.0, 0.0], "RPBE": [-2.6, 6.2, 6.2, 1.9, 0.0, 0.0]}, "migration_volume_Å3": {"PBEsol": 1.8, "r²SCAN": 2.1, "RPBE": 2.2}, "slopes_of_the_barrier": {"meV_per_%_of_biaxial_strain": {"(0 0 1), (0 1 0)": {"PBEsol": -9, "r²SCAN": -8, "RPBE": -9}, "(1 0 0)": {"PBEsol": -127, "r²SCAN": -145, "RPBE": -136}}, "meV_per_%_of_strain_under_uniaxial_stress": {"[1 0 0]": {"PBEsol": 46, "r²SCAN": 53, "RPBE": 48}, "[0 1 0], [0 0 1]": {"PBEsol": -53, "r²SCAN": -60, "RPBE": -56}}}, "classical_rates_with_an_assumed_prefactor_of_1e13_per_s": {"at_400_°C": {"log10_of_hops_per_s": {"PBEsol": 3.0, "r²SCAN": 3.2, "RPBE": 3.9}, "factor_at_1_GPa_of_pressure": {"PBEsol": 0.83, "r²SCAN": 0.8, "RPBE": 0.79}, "range_of_the_methods_in_decades": 0.8}}}, "agreement_of_the_methods": "Each of the defect's volumes and slopes has 3 methods. Of the 7 that aren't close to zero, they agree on every sign, and their range is a median 13% of the largest size.", "series_in_PBEsol": {"hydrostatic_pressure": {"volume_change_%": [-1.5, 0.0, 1.5], "pressure_GPa": [4.17, 0.0, -3.89], "lowest_form": {"mean_distance_from_H_to_its_4_nearest_Zr_Å": [1.94, 1.95, 1.959]}, "saddle": {"mean_distance_from_H_to_its_2_nearest_Zr_Å": [1.696, 1.705, 1.715]}, "barrier_eV": [1.374, 1.33, 1.285]}, "biaxial_strain_on_(0 0 1)_unless_another_is_named": {"strain_%": [-2.0, -1.0, 0.0, 1.0, 2.0], "stress_GPa": [-14.84, -6.95, 0.0, 6.1, 11.43], "volume_change_per_unit_strain": 1.61, "lowest_form": {"mean_distance_from_H_to_its_4_nearest_Zr_Å": [1.929, 1.94, 1.95, 1.96, 1.971]}, "saddle": {"plane": ["(0 0 1)", "(0 0 1)", null, "(1 0 0)", "(1 0 0)"], "mean_distance_from_H_to_its_2_nearest_Zr_Å": [1.694, 1.699, 1.705, 1.724, 1.743]}, "barrier_eV": [1.338, 1.337, 1.33, 1.205, 1.083]}, "uniaxial_stress_along_[1 0 0]_unless_another_is_named": {"strain_%": [-1.0, 0.0, 1.0], "stress_GPa": [-5.77, 0.0, 5.15], "volume_change_per_unit_strain": 0.68, "lowest_form": {"mean_distance_from_H_to_its_4_nearest_Zr_Å": [1.945, 1.95, 1.954]}, "saddle": {"direction": ["[1 0 0]", null, "[0 1 0]"], "mean_distance_from_H_to_its_2_nearest_Zr_Å": [1.707, 1.705, 1.713]}, "barrier_eV": [1.286, 1.33, 1.276]}}, "run_times": ["PBEsol relaxation and search for lower states of the perfect supercell, in the DFT code (128 atoms): 78 s on 32 vCPUs (AMD EPYC).", "PBEsol relaxation and search for lower states, in the DFT code (129 atoms): 144 s on 32 vCPUs (AMD EPYC).", "PBEsol relaxations and searches for lower states under strain of the perfect supercell, in the DFT code, 5 runs (128 atoms): 150 to 630 s each on 32 vCPUs (AMD EPYC, Intel Xeon).", "PBEsol relaxations and searches for lower states under strain, in the DFT code, 3 runs (129 atoms): 327 to 799 s each on 32 vCPUs (AMD EPYC).", "PBEsol saddle search, in the DFT code (129 atoms): 264 s on 32 vCPUs (AMD EPYC).", "PBEsol saddle search and search for lower states, in the DFT code (129 atoms): 440 s on 32 vCPUs (Intel Xeon).", "PBEsol saddle searches and searches for lower states under strain, in the DFT code, 3 runs (129 atoms): 510 to 853 s each on 32 vCPUs (AMD EPYC, Intel Xeon).", "r²SCAN relaxation and search for lower states of the perfect supercell, in the DFT code (128 atoms): 92 s on 32 vCPUs (AMD EPYC).", "r²SCAN relaxation and search for lower states, in the DFT code (129 atoms): 1,138 s on 32 vCPUs (Intel Xeon).", "r²SCAN saddle search and search for lower states, in the DFT code (129 atoms): 320 s on 32 vCPUs (AMD EPYC).", "RPBE relaxation and search for lower states of the perfect supercell, in the DFT code (128 atoms): 78 s on 32 vCPUs (Intel Xeon).", "RPBE relaxation and search for lower states, in the DFT code (129 atoms): 307 s on 32 vCPUs (Intel Xeon).", "RPBE saddle search and search for lower states, in the DFT code (129 atoms): 268 s on 32 vCPUs (Intel Xeon)."]}